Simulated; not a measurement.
{"formula": "SrIn2O4", "space_group": "Pnma", "property": "the gap in a hybrid whose exact exchange follows the crystal's screening at every distance", "method": {"name": "a range-separated dielectric-dependent hybrid, starting from the crystal as relaxed in r²SCAN", "program": "dft", "run_in": "DD-RSH-CAM with spin–orbit coupling", "in_general": "DD-RSH-CAM (Chen et al., 2018, Phys. Rev. Materials 2, 073803) has full exact exchange at short range, and at long range a share 1/ε∞, by r²SCAN. Elements beyond Ni bring spin–orbit coupling, except beside some lanthanides. Zero-point motion is omitted. On 37 semiconductors without O or Cu, at measured cells, its mean error was 0.16 eV, and plain HSE06's 0.22. Many oxides' gaps are 0.5 to 1 eV too wide. The DFT code gives the permittivity, the screening and the levels. Our own scripts fit the range, and find the band edges, taking levels between the k-mesh's points from a like hybrid of shorter range."}, "notes": ["The DFT code calculated the crystal as relaxed in r²SCAN, with no atom moved, and made its orbitals self-consistent in the dielectric-dependent hybrid DD-RSH-CAM. Here its share of exact exchange falls from 100% at short range to 23.9% at long range, and the rest is PBE's. The share is half way down when two electrons are 0.34 Å apart."], "structure": {"cell": {"a": 9.85, "b": 3.276, "c": 11.531}, "sites": [["Sr", "4c", 0.2442, 0.25, 0.1526], ["In", "4c", 0.0695, 0.25, 0.3887], ["In", "4c", 0.0812, 0.25, 0.8939], ["O", "4c", 0.0805, 0.25, 0.5745], ["O", "4c", 0.2933, 0.25, 0.8334], ["O", "4c", 0.3792, 0.25, 0.5211], ["O", "4c", 0.4773, 0.25, 0.2828]], "relaxed_in": "r²SCAN", "starting_structure": "a measured one from the Crystallography Open Database"}, "values": {"band_gap_by_DD-RSH-CAM_in_eV": 4.56, "excess_of_the_least_direct_gap_over_the_band_gap_by_DD-RSH-CAM_in_eV": 0.07, "electronic_permittivity_by_r²SCAN": 4.18, "inverse_range_of_the_screening_in_Å⁻¹": 1.42}, "notes_on_the_results": {"notes": ["The share at long range is the inverse of the electronic permittivity, which by perturbation theory in r²SCAN is 4.18, the mean of the principal values 4.10, 4.15 and 4.30.", "The inverse range, μ = 1.42 Å⁻¹, is fitted to the screening, as calculated at 1534 wavevectors in the random-phase approximation on r²SCAN's bands.", "Band gap in DD-RSH-CAM, with spin–orbit coupling: 4.56 eV, indirect, from a point near k = (0, 0.19, 0.41) to Γ. The least direct gap is 4.63 eV, at Γ. Without the coupling the band gap is the same. The change that the coupling makes was found on a coarser k-mesh. Here k is in the reciprocal axes of the conventional cell."]}, "run_times": {"this_calculation": ["r²SCAN DFPT permittivity and Born charges with their ground state (28 atoms, 48 k-points, further k-points of its own for the field's response): 88 s on 16 vCPUs (AMD EPYC).", "RPA@r²SCAN dielectric matrix at one q-point with its ground state (28 atoms, 3 k-points, 1,552 empty bands, 150 eV screening cutoff): 34 s on 16 vCPUs (AMD EPYC).", "DD-RSH-CAM single point, 2 runs (28 atoms): 81 s (24 k-points) and 98 s (12 k-points) on 16 vCPUs.", "DD-RSH-CAM's screened stand-in single point with band energies, 2 runs (28 atoms, bands at 7 k-points): 3.5 min (24 k-points) and 3.6 min (12 k-points) on 16 vCPUs.", "r²SCAN+SOC single point with band energies (28 atoms, 20 k-points, with a search for the band edges over many further k-points): 20 s on 16 vCPUs (AMD EPYC).", "DD-RSH-CAM+SOC single point (28 atoms, 12 k-points): 19 min on 16 vCPUs (AMD EPYC).", "DD-RSH-CAM's screened stand-in+SOC single point with band energies (28 atoms, 12 k-points, bands at 1 k-point): 14 min on 32 vCPUs (Intel Xeon).", "Together these used 16 vCPU-hours."]}}